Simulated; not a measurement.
{"formula": "Cs3TaTe4", "space_group": "I-43m", "property": "relaxed structure and formation energy", "method": {"name": "r²SCAN+rVV10", "program": "dft"}, "notes": ["A learned potential took the relaxation's first steps, and DFT finished it. No distortion of lower symmetry was looked for, except any that an order of spins or orbitals brings, so the crystal may be unstable against one.", "The values with spin–orbit coupling rest on a further run, with no atom moved. All the others leave it out.", "The hull is built from a list of measured and predicted phases of these elements, in the same method. Most of those were relaxed by a learned potential and then loosely by DFT, which in a few left the potential's cell as it was.", "In our tests the cohesive energies of 22 transition metals missed by 0.4 eV per atom on average, and a compound carries its elements' errors in proportion.", "The formation energy is relative to bcc Cs, bcc Ta and trigonal Te.", "The gap in r²SCAN+rVV10 is typically 20 to 30% too narrow, by our tests.", "With spin–orbit coupling a gap in r²SCAN+rVV10 is usually too narrow, so it needn't be nearer the real one than the gap without."], "structure": {"cell": {"a": 9.079}, "sites": [["Cs", "6b", 0, 0.5, 0.5], ["Ta", "2a", 0, 0, 0], ["Te", "8c", 0.1667, 0.1667, 0.1667]], "relaxed_in": "r²SCAN+rVV10", "before_relaxation": {"source": "a calculated one, made by putting other elements into a structure from the Materials Project or the Crystallography Open Database and relaxing it with the learned potential PET-OMat", "space_group": "I-43m", "cell": {"a": 9.34}, "sites": [["Cs", "6b", 0, 0.5, 0.5], ["Ta", "2a", 0, 0, 0], ["Te", "8c", 0.1631, 0.1631, 0.1631]]}}, "values": {"formation_energy_eV_per_atom": -0.98, "energy_above_hull_meV_per_atom": 62, "cohesive_energy_eV_per_atom": 3.57, "band_gap_eV": 1.79, "gap_is_direct": true, "least_direct_gap_eV": 1.79, "density_g_per_cm3": 4.84, "volume_Å3_per_atom": 46.78, "magnetic_order": "none", "formation_energy_with_spin_orbit_eV_per_atom": -0.979, "band_gap_with_spin_orbit_eV": 1.64, "least_direct_gap_with_spin_orbit_eV": 1.64, "dimensions_of_bonding": 3, "is_polar": false, "nearest_neighbours_Å": {"Ta–Te": 2.62, "Cs–Te": 3.71}, "neighbours": {"Cs": "8 Te (4 at 3.71 and 4 at 4.54 Å), 4 Cs at 4.54 Å and 2 Ta at 4.54 Å [distorted CsTe₈ triangular dodecahedron]", "Ta": "4 Te at 2.62 Å [TaTe₄ tetrahedron]", "Te": "1 Ta at 2.62 Å and 6 Cs (3 at 3.71 and 3 at 4.54 Å)"}, "lowest_mixture_of_other_formulas": [{"formula": "CsTaTe3", "space_group": "C222_1", "share_of_atoms": 0.547, "formation_energy_eV_per_atom": -0.757, "structure_is_from": "our own calculations"}, {"formula": "Cs5Te3", "space_group": "I4/m", "share_of_atoms": 0.417, "formation_energy_eV_per_atom": -1.231, "structure_is_from": "the Materials Project"}, {"formula": "CsTa3Te3", "space_group": "P2_1/m", "share_of_atoms": 0.036, "formation_energy_eV_per_atom": -0.564, "structure_is_by_analogy": true}], "energy_above_that_mixture_meV_per_atom": -33}, "notes_on_the_results": {"notes": ["The crystal lies 62 meV per atom above another structure of this formula, one built by analogy with a form of Cs₃TaO₄, in space group Pnma. That structure has a formation energy of −1.042 eV per atom and 45.8 Å³ per atom, and is listed with 32 atoms in its primitive cell. On its own mesh of k-points, that structure's gap is 1.9 eV in r²SCAN+rVV10.", "The relaxed crystal is itself among the listed phases, one from Alexandria.", "No moments survive from a start with parallel spins.", "The band gap is direct, at H."], "on_the_method": {"known_error": "On compounds with a large volume per atom in our tests, it missed measured formation enthalpies by 0.06 eV per atom and volumes by 1.7% on average. Its competing phases and elements may have used any of our builds. Put on one zero, their energies agreed within 0.13 meV per atom in nine of ten, but about one magnetic run in fifty ended in another state."}}, "run_times": {"relaxation_and_ground_state": ["r²SCAN+rVV10 single point, 2 runs (8 atoms, 3×3×3 k-mesh): 10 s and 18 s (spin-polarised) on 4 vCPUs (Intel Xeon).", "r²SCAN+rVV10 relaxation (8 atoms, 3×3×3 k-mesh, 5 steps): 21 s on 4 vCPUs (Intel Xeon).", "r²SCAN+rVV10 relaxation (8 atoms, 5×5×5 k-mesh, 2 steps): 12 s on 16 vCPUs (Intel Xeon).", "r²SCAN+rVV10 single point with band energies, 2 runs (8 atoms, 3×3×3 k-mesh): 12 s (bands at 2 k-points) and 20 s (bands at 20 k-points) on 4 vCPUs (Intel Xeon).", "r²SCAN+rVV10+SOC single point with band energies, 2 runs (8 atoms, 3×3×3 k-mesh): 9 s (bands at 6 k-points) and 14 s (with a search for the band edges over many further k-points) on 16 vCPUs (Intel Xeon).", "Together these used 15 vCPU-minutes."]}}